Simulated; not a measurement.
{"formula": "BiCuO2", "space_group": "P2_1/m", "property": "point defect", "of": {"defect": "Bi on Cu's site"}, "method": {"name": "r²SCAN+rVV10 supercell at one k-point, searched from several starting structures in PBEsol, corrected for its size, and set against HSE06's band edges", "program": "VASP 6.6.1, with our DFT code for the band edges and the permittivity, and pydefect 0.10.1 for the correction"}, "notes": ["Charges from +4 to +2 were calculated, in a supercell of 64 atoms whose images lie 9.7 Å apart. There, at one mean-value k-point, away from Γ, VASP relaxed nine defect structures with PBEsol, and then, with r²SCAN+rVV10, the best at each charge that the defect held. A relaxation stops, often at its first step in the second functional, once it is predicted to gain under 4 meV more in the first or 8 meV in the second, and that gain is counted. One that runs out of steps may have up to 50 meV left. The size correction (after Kumagai and Oba) uses a static permittivity of 7 to 37 by axis.", "Only the nearest neighbours are listed, so longer bonds may be left out.", "The remaining notes are on the crystal's structure and ground state.", "r²SCAN binds monovalent Cu in oxides too weakly against divalent Cu and the metal, by about 0.1 eV for each Cu atom in our test against measurement. So it makes Cu₂O unstable against CuO and Cu, though the real one is stable.", "r²SCAN+rVV10 puts Cu's and Ag's filled d levels too high, so such a compound's gap is typically 0.8 to 1.5 eV too narrow, and can close."], "caution": "Some of these results are doubtful; see the notes after them.", "structure": {"cell": {"a": 6.019, "b": 3.559, "c": 6.624, "beta": 117.71}, "sites": [["Bi", "2e", 0.0864, 0.25, 0.2723], ["Cu", "2e", 0.4667, 0.25, 0.8393], ["O", "2e", 0.1248, 0.25, 0.6964], ["O", "2e", 0.7994, 0.25, 0.9205]], "relaxed_in": "r²SCAN+rVV10", "starting_structure": "a calculated one from the Materials Project"}, "values": {"host_band_gap_eV": 1.83, "stable_charges": [2, 1, 0], "further_charges_may_be_stable": true, "transition_levels": [{"charges": "+2/+1", "above_valence_band_eV": 1.78, "below_conduction_band_eV": 0.05, "kind": "shallow donor"}, {"charges": "+1/0", "above_valence_band_eV": 1.82, "below_conduction_band_eV": 0.01, "kind": "shallow donor"}], "formation_energy_with_fermi_level_at_valence_band_top_eV": {"+2": -0.47, "+1": 1.3, "0": 3.12}, "formation_energy_with_fermi_level_in_mid_gap_eV": 1.36, "growth_for_these_energies": {"favours_the_defect": "most", "chemical_potentials_from_elements_at_0_K_eV": {"Bi": -0.7, "Cu": 0.0}, "in_equilibrium_with": ["the phases into which the crystal would decompose, in its place", "elemental Cu", "solid Bi₂CuO₄ from the Materials Project", "solid Bi₂O₃ from the Materials Project"]}, "opposite_growth": {"chemical_potentials_from_elements_at_0_K_eV": {"Bi": -1.04, "Cu": 0.0}, "in_equilibrium_with": ["the phases into which the crystal would decompose, in its place", "elemental Cu", "solid Bi₂CuO₄ from the Materials Project", "solid CuO from the Materials Project"], "adds_to_formation_energy_eV": 0.35}}, "ground_state": {"method": "r²SCAN+rVV10", "program": "our DFT code", "energy_above_hull_meV_per_atom": 63, "magnetic_order": "none"}, "notes_on_the_results": {"notes": ["Aligned by the mean electrostatic potential, HSE06's valence-band top lies 0.66 eV below r²SCAN+rVV10's, and its conduction-band bottom 0.21 eV above r²SCAN+rVV10's, whose gap is 0.96 eV with the supercell's settings. These values leave out spin–orbit coupling, which narrows the ground state's gap by 0.07 eV. Unless it is said below, a deep level stays put while those edges move, so its depth changes by that edge's shift.", "The level (+2/+1) is shallow: no supercell had that charge, and a hydrogen-like model with a calculated band mass of 0.42 free-electron masses binds it by roughly 0.054 eV. The level (+1/0) is shallow: no supercell had that charge, and a hydrogen-like model with a calculated band mass of 0.42 free-electron masses binds it by roughly 0.013 eV.", "At a charge of +2, it has 3 O at 2.11 to 2.57 Å, where Cu had 2 O at 1.82 Å, and lies 1.2 Å off the site, and 2 Cu atoms have moved 0.7 Å away from the defect's site.", "These energies put the crystal 63 meV per atom above its competing phases of other formulas, so it is taken as level with them, which narrows the chemical potentials' range or fixes them.", "No run was made at a charge of +1 and 0, so a deeper state there isn't ruled out. No run was made at a negative charge, since the search stops where PBEsol shows no level of the defect's own for more electrons, so such a state isn't ruled out.", "O₂ is taken as no richer than at 1000 K and 1 bar, and all else is at 0 K. With the Fermi level less than 0.24 eV above the valence-band top its energy is below zero, so it would form until it had pushed the Fermi level back. No growth is in equilibrium with so unstable a crystal. Its own atoms' chemical potentials are on average 0.06 eV higher than those that are used, and one element's may be many times that, which would shift the formation energies, but not the levels.", "The remaining notes are on the crystal's structure and ground state.", "Learned potentials relaxed some other structures of this formula and put them higher, and DFT didn't calculate them, so one may still be lower."], "on_the_method": {"known_error": "This sort of defect wasn't checked systematically, but donors' levels deeper than 0.1 eV were 0.4 eV from measured ones on average, and anion vacancies' 0.6 eV; formation energies were 0.5 eV off for Schottky and Frenkel pairs, nearly all in halides, and a like calculation of neutral oxygen vacancies was 0.8 eV off."}}, "run_times": {"this_property": ["Our DFT code, r²SCAN single point, 2 runs (8 atoms): 7 s (80 k-points) and 12 s (288 k-points) on 4 vCPUs (AMD EPYC).", "Our DFT code, r²SCAN single point with band energies, 3 runs (8 atoms, 80 k-points): from 9 s (bands at 42 k-points) to 17 s (bands at 153 k-points) on 4 vCPUs (AMD EPYC), summing to 35 s.", "Our DFT code, HSE06 single point with band energies (8 atoms, 128 k-points, bands at 2 k-points): 60 s on 16 vCPUs (AMD EPYC).", "Our DFT code, r²SCAN single point with band energies (8 atoms, 150 k-points, bands at 4 k-points): 9 s on 4 vCPUs (AMD EPYC).", "Our DFT code, r²SCAN DFPT Γ-point phonons, permittivity and Born charges with their ground state (8 atoms, 180 k-points, further k-points of its own for the field's response): 44 s on 16 vCPUs (AMD EPYC).", "pydefect, finite-size charge corrections, 10 runs: 2 to 3 s each on 4 vCPUs, summing to 22 s.", "Its runs, timed or not, include those on the perfect crystal, and any on an element, but not those behind its hull of competing phases."]}}